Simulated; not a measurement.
{"formula": "Hf3GeB", "space_group": "Cmcm", "property": "Bader charges", "method": {"name": "r²SCAN, with Bader's analysis of the density", "program": "our DFT code", "known_error": "In our tests on over 100 crystals, our DFT code's and VASP's mean charges of an element differed by 0.01 e in the median, and by about 0.3 e at most, in perchlorates, where our DFT code's match a calculation with all the electrons."}, "notes": ["Sites are numbered by element in the order of the structure's list, and are given only where an element's atoms differ by 0.05 e or more.", "A Bader charge is not an oxidation state: in a salt it's usually smaller, and in an alloy it also counts how the atoms share the space.", "Our own script averages the atoms' charges, and gives any maximum of the density on a bond between two like atoms of a non-metal or metalloid to those atoms.", "Electrons between the atoms, as in an electride, count as an atom's unless the density has a maximum there.", "The values leave out spin–orbit coupling."], "values": {"mean_charges_e": {"Hf": 1.36, "Ge": -1.85, "B": -2.24}, "charges_of_unlike_sites_e": {"Hf1": 1.41, "Hf2": 1.34}, "mean_basin_volumes_Å3": {"Hf": 15.5, "Ge": 24.6, "B": 16.3}}, "structure": {"cell": {"a": 3.581, "b": 10.889, "c": 8.954}, "sites": [["Hf", "4c", 0, 0.0565, 0.25], ["Hf", "8f", 0, 0.3643, 0.0501], ["Ge", "4c", 0, 0.7545, 0.25], ["B", "4a", 0, 0, 0]], "relaxed_in": "r²SCAN", "starting_structure": "a calculated one from the Open Quantum Materials Database"}, "ground_state": {"method": "r²SCAN", "program": "our DFT code", "energy_above_hull_meV_per_atom": 69, "magnetic_order": "none"}, "run_times": {"this_property": ["Our DFT code, r²SCAN single point with Bader charges (10 atoms, 576 k-points): 1.8 min on 4 vCPUs (Intel Xeon)."]}}